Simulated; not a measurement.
{"formula": "AgV4O10", "space_group": "P1", "property": "refractive index and optical absorption", "method": {"name": "r²SCAN+U by independent particles, moved to HSE06's gap, without excitons, local fields, phonons or spin–orbit coupling", "program": "dft", "known_error": "We have no test on magnets, and in our tests on 54 other crystals with direct gaps over 1.2 eV, it missed the refractive index measured below the gap by 3% on average."}, "notes": ["HSE06 can hold up moments and open a false gap in a compound that is really a metal, as many with one d electron or a mixed valence are.", "The onsets share the error of HSE06's gap. In our tests on seven magnetic oxides of Ti or V, HSE06's gap was 0.9 to 2.2 eV wider than the measured one.", "The remaining notes are on the crystal's structure and ground state.", "r²SCAN+U can choose the wrong magnetic order, or give one to a crystal that really has none.", "A U can give moments to a compound with one d electron that really has none, as it does the metal SrVO₃, and VO₂, whose ions really pair.", "With a U, an order of the d orbitals can distort a crystal far more than it really does."], "caution": "Some of these results are doubtful; see the notes after them.", "values": {"refractive_index_at_long_wavelengths": 2.44, "electronic_permittivity": 5.93, "refractive_index_at_589_nm": 2.96, "refractive_index_at_589_nm_by_polarisation": {"at 3° from b": 2.13, "nearly perpendicular to the ab plane": 2.57, "perpendicular to the bc plane": 3.91}, "birefringence_at_long_wavelengths": 0.125, "birefringence_at_589_nm": 1.779, "abbe_number": null, "onset_of_direct_absorption_at_1_per_μm_eV": 1.58, "onset_above_band_gap_eV": 0.09, "onset_of_direct_absorption_at_10_per_μm_eV": 1.71, "direct_absorption_at_589_nm_per_μm": 4.4, "efficiency_of_an_ideal_solar_cell_0.5_μm_thick_by_direct_absorption_percent": 25.2}, "structure": {"cell": {"a": 6.078, "b": 7.241, "c": 9.528, "alpha": 69.32, "beta": 85.13, "gamma": 73.01}, "sites": [["Ag", "1a", 0, 0, 0], ["Ag", "1a", 0.0089, 0.491, 0.0026], ["V", "1a", 0.2689, 0.8458, 0.691], ["V", "1a", 0.2707, 0.3428, 0.6952], ["V", "1a", 0.3409, 0.7391, 0.3488], ["V", "1a", 0.3418, 0.2411, 0.3452], ["V", "1a", 0.6859, 0.9943, 0.691], ["V", "1a", 0.6874, 0.4919, 0.694], ["V", "1a", 0.9315, 0.0882, 0.3527], ["V", "1a", 0.9318, 0.5864, 0.3536], ["O", "1a", 0.0037, 0.8034, 0.3826], ["O", "1a", 0.0059, 0.3083, 0.3836], ["O", "1a", 0.2245, 0.2654, 0.873], ["O", "1a", 0.2273, 0.7765, 0.8682], ["O", "1a", 0.2797, 0.4842, 0.4034], ["O", "1a", 0.282, 0.9739, 0.3989], ["O", "1a", 0.3351, 0.6044, 0.6519], ["O", "1a", 0.337, 0.0942, 0.6466], ["O", "1a", 0.3486, 0.8177, 0.1713], ["O", "1a", 0.3518, 0.3259, 0.167], ["O", "1a", 0.6079, 0.2731, 0.664], ["O", "1a", 0.6095, 0.7772, 0.6646], ["O", "1a", 0.6412, 0.6326, 0.4127], ["O", "1a", 0.6477, 0.1322, 0.4124], ["O", "1a", 0.7353, 0.3997, 0.8715], ["O", "1a", 0.739, 0.9012, 0.8678], ["O", "1a", 0.9149, 0.6748, 0.172], ["O", "1a", 0.9155, 0.1752, 0.1709], ["O", "1a", 0.9628, 0.4559, 0.6221], ["O", "1a", 0.9719, 0.955, 0.6195]], "relaxed_in": "r²SCAN+U (U = 1 eV on V)", "starting_structure": "a calculated one from the Materials Project"}, "ground_state": {"method": "r²SCAN+U", "program": "dft", "energy_above_hull_meV_per_atom": 13, "magnetic_order": "antiferromagnetic", "kind_of_order_is_decided_in_this_method": false}, "notes_on_the_results": {"notes": ["Every transition is moved up by 0.97 eV, which makes the least direct gap 1.55 eV, as in HSE06. The band gap in HSE06 is 1.50 eV, and without phonons nothing is absorbed between the two.", "The transition across r²SCAN+U's least direct gap is forbidden or nearly so: its Kane energy 2|p|²/m is under 0.01 eV. No transition at that point up to 3.0 eV higher has a mean Kane energy of 1 eV.", "Some polarisation reaches 1 per μm at 1.57 eV, and at 2.73 eV all of them do, a spread of 1.16 eV. The first polarisation lies at 13° from b and the last nearly perpendicular to the ab plane, 79° apart. In between, the strongest absorption falls back to 0.07 per μm, at 2.03 eV.", "Up to 9 eV, the mean ε₂, smoothed by 0.1 eV, has peaks of 2.1 at 1.8 eV, 3.6 at 2.3 eV, 5.9 at 5.3 eV and 6.3 at 7.7 eV.", "Light of 589 nm lies above the direct gap, so the index there is the real part of a complex one, which we haven't tested and which can change fast with the wavelength. The mean index rises by 0.0288 from 656 to 486 nm, for an Abbe number of 68.2, which doesn't count, since the crystal absorbs at or near those wavelengths.", "Sunlight (AM1.5G) offers 29.1 mA/cm² above the band gap of 1.50 eV, of which a film 500 nm thick on a mirror, with no reflection at its front, absorbs 22.9 by direct transitions. With only the radiative loss of a perfect absorber with that gap, a film's efficiency would be 25.2%. That is as uncertain as the absorption near the edge.", "The shift exceeds the gap that it corrects, so the strength of the absorption near the edge is uncertain. Where that absorption is strong, the index is uncertain too, even at long wavelengths. In a magnet one shift for all transitions is crude, and those within an ion's own shell, which colour many such crystals, are missing.", "The remaining notes are on the crystal's structure and ground state.", "The crystal's relaxation began in space group Cm with 15 atoms in the primitive cell, and didn't keep that symmetry.", "The magnetic order is undecided, since the lowest states are too close to rank with confidence.", "Against the structure on which the magnetic orders were first compared, the lowest one's relaxation strains the crystal by up to 1.5% and shifts atoms by up to 0.12 Å."]}, "run_times": {"this_property": ["HSE06 single point with band energies (60 atoms, 8 k-points, bands at 5 k-points, spin-polarised): 5.2 min on 32 vCPUs (AMD EPYC).", "r²SCAN+U single point with independent-particle optics (60 atoms, 60 k-points, 508 bands, k·p interpolation between the k-points, spin-polarised): 12 min on 16 vCPUs (AMD EPYC).", "r²SCAN+U single point with independent-particle optics (60 atoms, 60 k-points, 1 k-point for the optics, 155 empty bands, spin-polarised): 18 min on 16 vCPUs (AMD EPYC).", "Together these used 11 vCPU-hours."]}}